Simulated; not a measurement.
{"material": "amorphous Si₁O₁.₂₂N₀.₅₂ on 4H-SiC", "family": "amorphous insulators on GaN and silicon carbide", "design": {"channel": "4H-SiC", "host": "Si", "guest": "Si", "share": 0.4, "nitrogen": 0.3}, "what": "one periodic stack of amorphous Si₁O₁.₂₂N₀.₅₂ and 4H-SiC(0001), with two interfaces", "formula": "C120H24N24O58Si161", "method": "Quenched from the melt with the learned potential PET-MAD, and partly relaxed in r²SCAN with the channel's inner planes held. The barriers use this stack's line-up, HSE06 edges for the channel, and dielectric-dependent PBE0 edges for the vibrating glass. The channel is two mirrored halves, whose backs are capped with hydrogen and face each other across a gap.", "check_against_measurements": {"summary": "Barriers for holes were compared with 18 photoemission values from three groups, mostly of simple oxides on GaN. A change of insulator within one group's values was 0.63 eV off, against 1.03 eV for predicting no change, but among the metal oxides alone it was hardly better than predicting no change. Barriers for electrons failed the same check (1.6 eV off, no better than no change), and oxynitrides, the interface's own dipole and the other properties are unchecked.", "properties": {"barrier for holes": {"bar": "missed, with an error in a change of 0.63 eV, where 0.5 was allowed and predicting no change gives 1.03", "least_change_taken_as_resolved": "0.65 eV"}}, "failed": {"barrier for electrons": "an error in a change of 1.63 eV, against a bar of 0.50 and 1.60 for predicting no change"}}, "known_limit": "Against 12 measured cases on GaN and SiC, ten of this method's conduction edges were within about 0.8 eV, as often high as low. MgO's was about 3 eV too low, and that of an oxide of Al and Ti 1.5 eV too high. So a change in the barrier for electrons between insulators was no better than predicting none.", "caveats": ["By our own rule, a cell is partly crystallised if its cations' strongest Bragg peak is over half a perfect crystal's. Glassy ones have 0.15 to 0.4 of it, and some lie between.", "The hybrid's gaps of these glasses can miss those of real films by about 2 eV either way. Silica's is 9.9 eV against a measured 8.9 (Afanas'ev and Stesmans, 2000), and MgO's barriers on GaN are 2.3 eV for holes and 0.1 for electrons, against a measured 1.2 and 2.8 (Supardan and colleagues, 2019)."], "against_photoemission": "This very pair wasn't compared. In the check's SiO₂ on 4H-SiC, the insulator's conduction edge over the channel's valence edge is 0.13 eV above one group's measured value, and the barrier for holes is 0.88 eV above one group's measured value. Nitrogen moves the valence edge, and this design may miss by another amount.", "quench_ps": 13.8, "partly_crystallised": false, "strongest_bragg_peak_of_the_cations": 0.291, "barriers_ev": {"electrons": 2.222, "holes": 1.219}, "r2scan_gap_at_one_k_point_ev": 1.984, "largest_force_left_ev_angstrom": 0.111, "structure_from_learned_potential": {"lattice_angstrom": [[9.228, 5.328, 0.0], [-9.228, 5.328, 0.0], [0.0, 0.0, 45.049]], "sites_fractional": [["Si", 0.9943, 0.5013, 0.6091], ["Si", 0.1659, 0.8287, 0.609], ["Si", 0.9981, 0.9927, 0.6076], ["Si", 0.1728, 0.3245, 0.6098], ["Si", 0.3145, 0.6501, 0.6121], ["Si", 0.3326, 0.1612, 0.6072], ["Si", 0.4998, 0.5034, 0.6085], ["Si", 0.6649, 0.8289, 0.6085], ["Si", 0.5038, 0.9986, 0.6083], ["Si", 0.6622, 0.3249, 0.6077], ["Si", 0.8226, 0.6601, 0.608], ["Si", 0.8392, 0.167, 0.606], ["C", 0.1624, 0.6634, 0.5944], ["C", 0.3338, 0.9957, 0.5949], ["C", 0.1647, 0.1595, 0.594], ["C", 0.3303, 0.496, 0.5954], ["C", 0.4918, 0.8237, 0.5975], ["C", 0.4978, 0.3324, 0.5951], ["C", 0.6634, 0.6657, 0.5928], ["C", 0.832, 0.9957, 0.5942], ["C", 0.6682, 0.1632, 0.5933], ["C", 0.8268, 0.4944, 0.594], ["C", 0.997, 0.8261, 0.5951], ["C", 0.0072, 0.3367, 0.5957], ["Si", 0.1662, 0.666, 0.5527], ["Si", 0.3332, 0.9989, 0.5526], ["Si", 0.1662, 0.1659, 0.5522], ["Si", 0.3325, 0.4999, 0.553], ["Si", 0.4975, 0.8306, 0.5536], ["Si", 0.4999, 0.3339, 0.5526], ["Si", 0.6661, 0.6664, 0.5518], ["Si", 0.8328, 0.9987, 0.5522], ["Si", 0.667, 0.1664, 0.5519], ["Si", 0.8322, 0.4991, 0.5524], ["Si", 0.9994, 0.8316, 0.5527], ["Si", 0.0023, 0.3351, 0.5529], ["C", 0.1667, 0.5, 0.5386], ["C", 0.3333, 0.8333, 0.5386], ["C", 0.1667, 1.0, 0.5386], ["C", 0.3333, 0.3333, 0.5386], ["C", 0.5, 0.6667, 0.5386], ["C", 0.5, 0.1667, 0.5386], ["C", 0.6667, 0.5, 0.5386], ["C", 0.8333, 0.8333, 0.5386], ["C", 0.6667, 1.0, 0.5386], ["C", 0.8333, 0.3333, 0.5386], ["C", 0.0, 0.6667, 0.5386], ["C", 0.0, 0.1667, 0.5386], ["Si", 0.1667, 0.5, 0.4965], ["Si", 0.3333, 0.8333, 0.4965], ["Si", 0.1667, 1.0, 0.4965], ["Si", 0.3333, 0.3333, 0.4965], ["Si", 0.5, 0.6667, 0.4965], ["Si", 0.5, 0.1667, 0.4965], ["Si", 0.6667, 0.5, 0.4965], ["Si", 0.8333, 0.8333, 0.4965], ["Si", 0.6667, 1.0, 0.4965], ["Si", 0.8333, 0.3333, 0.4965], ["Si", 0.0, 0.6667, 0.4965], ["Si", 0.0, 0.1667, 0.4965], ["C", 0.1667, 0.6667, 0.4825], ["C", 0.3333, 0.0, 0.4825], ["C", 0.1667, 0.1667, 0.4825], ["C", 0.3333, 0.5, 0.4825], ["C", 0.5, 0.8333, 0.4825], ["C", 0.5, 0.3333, 0.4825], ["C", 0.6667, 0.6667, 0.4825], ["C", 0.8333, 0.0, 0.4825], ["C", 0.6667, 0.1667, 0.4825], ["C", 0.8333, 0.5, 0.4825], ["C", 0.0, 0.8333, 0.4825], ["C", 0.0, 0.3333, 0.4825], ["Si", 0.1667, 0.6667, 0.4406], ["Si", 0.3333, 0.0, 0.4406], ["Si", 0.1667, 0.1667, 0.4406], ["Si", 0.3333, 0.5, 0.4406], ["Si", 0.5, 0.8333, 0.4406], ["Si", 0.5, 0.3333, 0.4406], ["Si", 0.6667, 0.6667, 0.4406], ["Si", 0.8333, 0.0, 0.4406], ["Si", 0.6667, 0.1667, 0.4406], ["Si", 0.8333, 0.5, 0.4406], ["Si", 0.0, 0.8333, 0.4406], ["Si", 0.0, 0.3333, 0.4406], ["C", 1.0, 0.5, 0.4268], ["C", 0.1667, 0.8333, 0.4268], ["C", 0.0, 0.0, 0.4268], ["C", 0.1667, 0.3333, 0.4268], ["C", 0.3333, 0.6667, 0.4268], ["C", 0.3333, 0.1667, 0.4268], ["C", 0.5, 0.5, 0.4268], ["C", 0.6667, 0.8333, 0.4268], ["C", 0.5, 1.0, 0.4268], ["C", 0.6667, 0.3333, 0.4268], ["C", 0.8333, 0.6667, 0.4268], ["C", 0.8333, 0.1667, 0.4268], ["Si", 1.0, 0.5, 0.3848], ["Si", 0.1667, 0.8333, 0.3848], ["Si", 0.0, 0.0, 0.3848], ["Si", 0.1667, 0.3333, 0.3848], ["Si", 0.3333, 0.6667, 0.3848], ["Si", 0.3333, 0.1667, 0.3848], ["Si", 0.5, 0.5, 0.3848], ["Si", 0.6667, 0.8333, 0.3848], ["Si", 0.5, 1.0, 0.3848], ["Si", 0.6667, 0.3333, 0.3848], ["Si", 0.8333, 0.6667, 0.3848], ["Si", 0.8333, 0.1667, 0.3848], ["C", 0.1667, 0.6667, 0.3708], ["C", 0.3333, 0.0, 0.3708], ["C", 0.1667, 0.1667, 0.3708], ["C", 0.3333, 0.5, 0.3708], ["C", 0.5, 0.8333, 0.3708], ["C", 0.5, 0.3333, 0.3708], ["C", 0.6667, 0.6667, 0.3708], ["C", 0.8333, 0.0, 0.3708], ["C", 0.6667, 0.1667, 0.3708], ["C", 0.8333, 0.5, 0.3708], ["C", 0.0, 0.8333, 0.3708], ["C", 0.0, 0.3333, 0.3708], ["H", 0.1667, 0.6667, 0.347], ["H", 0.3333, 0.0, 0.347], ["H", 0.1667, 0.1667, 0.347], ["H", 0.3333, 0.5, 0.347], ["H", 0.5, 0.8333, 0.347], ["H", 0.5, 0.3333, 0.347], ["H", 0.6667, 0.6667, 0.347], ["H", 0.8333, 0.0, 0.347], ["H", 0.6667, 0.1667, 0.347], ["H", 0.8333, 0.5, 0.347], ["H", 0.0, 0.8333, 0.347], ["H", 0.0, 0.3333, 0.347], ["Si", 0.9979, 0.5005, 0.0029], ["Si", 0.1761, 0.8431, 0.999], ["Si", 0.0049, 0.0038, 0.9937], ["Si", 0.161, 0.3352, 0.9995], ["Si", 0.3338, 0.6657, 0.9996], ["Si", 0.3399, 0.1713, 0.9991], ["Si", 0.4957, 0.5038, 0.9974], ["Si", 0.6713, 0.8419, 0.0006], ["Si", 0.5069, 0.0051, 0.0025], ["Si", 0.6699, 0.3426, 0.9997], ["Si", 0.8405, 0.6746, 0.001], ["Si", 0.8356, 0.17, 0.0023], ["C", 0.1693, 0.6715, 0.0128], ["C", 0.3391, 0.0072, 0.0142], ["C", 0.1707, 0.1704, 0.0109], ["C", 0.3318, 0.4999, 0.0135], ["C", 0.5001, 0.8336, 0.0146], ["C", 0.501, 0.3393, 0.0125], ["C", 0.6667, 0.6696, 0.0118], ["C", 0.8397, 0.0038, 0.0139], ["C", 0.6701, 0.1747, 0.0148], ["C", 0.8334, 0.5051, 0.0157], ["C", 0.0073, 0.8412, 0.0126], ["C", 0.0006, 0.3355, 0.0161], ["Si", 0.1674, 0.6681, 0.0556], ["Si", 0.3339, 0.0016, 0.0562], ["Si", 0.167, 0.1667, 0.0546], ["Si", 0.3331, 0.4996, 0.0556], ["Si", 0.4999, 0.833, 0.0562], ["Si", 0.4997, 0.3343, 0.0554], ["Si", 0.6662, 0.6669, 0.0552], ["Si", 0.8354, 0.0004, 0.0555], ["Si", 0.6675, 0.1686, 0.0564], ["Si", 0.8329, 0.5004, 0.0567], ["Si", 0.0016, 0.8355, 0.055], ["Si", 0.0001, 0.3333, 0.0569], ["C", 0.1667, 0.5, 0.0697], ["C", 0.3333, 0.8333, 0.0697], ["C", 0.1667, 1.0, 0.0697], ["C", 0.3333, 0.3333, 0.0697], ["C", 0.5, 0.6667, 0.0697], ["C", 0.5, 0.1667, 0.0697], ["C", 0.6667, 0.5, 0.0697], ["C", 0.8333, 0.8333, 0.0697], ["C", 0.6667, 1.0, 0.0697], ["C", 0.8333, 0.3333, 0.0697], ["C", 0.0, 0.6667, 0.0697], ["C", 0.0, 0.1667, 0.0697], ["Si", 0.1667, 0.5, 0.1118], ["Si", 0.3333, 0.8333, 0.1118], ["Si", 0.1667, 1.0, 0.1118], ["Si", 0.3333, 0.3333, 0.1118], ["Si", 0.5, 0.6667, 0.1118], ["Si", 0.5, 0.1667, 0.1118], ["Si", 0.6667, 0.5, 0.1118], ["Si", 0.8333, 0.8333, 0.1118], ["Si", 0.6667, 1.0, 0.1118], ["Si", 0.8333, 0.3333, 0.1118], ["Si", 0.0, 0.6667, 0.1118], ["Si", 0.0, 0.1667, 0.1118], ["C", 0.1667, 0.6667, 0.1258], ["C", 0.3333, 0.0, 0.1258], ["C", 0.1667, 0.1667, 0.1258], ["C", 0.3333, 0.5, 0.1258], ["C", 0.5, 0.8333, 0.1258], ["C", 0.5, 0.3333, 0.1258], ["C", 0.6667, 0.6667, 0.1258], ["C", 0.8333, 0.0, 0.1258], ["C", 0.6667, 0.1667, 0.1258], ["C", 0.8333, 0.5, 0.1258], ["C", 0.0, 0.8333, 0.1258], ["C", 0.0, 0.3333, 0.1258], ["Si", 0.1667, 0.6667, 0.1677], ["Si", 0.3333, 0.0, 0.1677], ["Si", 0.1667, 0.1667, 0.1677], ["Si", 0.3333, 0.5, 0.1677], ["Si", 0.5, 0.8333, 0.1677], ["Si", 0.5, 0.3333, 0.1677], ["Si", 0.6667, 0.6667, 0.1677], ["Si", 0.8333, 0.0, 0.1677], ["Si", 0.6667, 0.1667, 0.1677], ["Si", 0.8333, 0.5, 0.1677], ["Si", 0.0, 0.8333, 0.1677], ["Si", 0.0, 0.3333, 0.1677], ["C", 1.0, 0.5, 0.1815], ["C", 0.1667, 0.8333, 0.1815], ["C", 0.0, 0.0, 0.1815], ["C", 0.1667, 0.3333, 0.1815], ["C", 0.3333, 0.6667, 0.1815], ["C", 0.3333, 0.1667, 0.1815], ["C", 0.5, 0.5, 0.1815], ["C", 0.6667, 0.8333, 0.1815], ["C", 0.5, 1.0, 0.1815], ["C", 0.6667, 0.3333, 0.1815], ["C", 0.8333, 0.6667, 0.1815], ["C", 0.8333, 0.1667, 0.1815], ["Si", 1.0, 0.5, 0.2236], ["Si", 0.1667, 0.8333, 0.2236], ["Si", 0.0, 0.0, 0.2236], ["Si", 0.1667, 0.3333, 0.2236], ["Si", 0.3333, 0.6667, 0.2236], ["Si", 0.3333, 0.1667, 0.2236], ["Si", 0.5, 0.5, 0.2236], ["Si", 0.6667, 0.8333, 0.2236], ["Si", 0.5, 1.0, 0.2236], ["Si", 0.6667, 0.3333, 0.2236], ["Si", 0.8333, 0.6667, 0.2236], ["Si", 0.8333, 0.1667, 0.2236], ["C", 0.1667, 0.6667, 0.2376], ["C", 0.3333, 0.0, 0.2376], ["C", 0.1667, 0.1667, 0.2376], ["C", 0.3333, 0.5, 0.2376], ["C", 0.5, 0.8333, 0.2376], ["C", 0.5, 0.3333, 0.2376], ["C", 0.6667, 0.6667, 0.2376], ["C", 0.8333, 0.0, 0.2376], ["C", 0.6667, 0.1667, 0.2376], ["C", 0.8333, 0.5, 0.2376], ["C", 0.0, 0.8333, 0.2376], ["C", 0.0, 0.3333, 0.2376], ["H", 0.1667, 0.6667, 0.2613], ["H", 0.3333, 0.0, 0.2613], ["H", 0.1667, 0.1667, 0.2613], ["H", 0.3333, 0.5, 0.2613], ["H", 0.5, 0.8333, 0.2613], ["H", 0.5, 0.3333, 0.2613], ["H", 0.6667, 0.6667, 0.2613], ["H", 0.8333, 0.0, 0.2613], ["H", 0.6667, 0.1667, 0.2613], ["H", 0.8333, 0.5, 0.2613], ["H", 0.0, 0.8333, 0.2613], ["H", 0.0, 0.3333, 0.2613], ["N", 0.9342, 0.1959, 0.7495], ["Si", 0.3268, 0.501, 0.7303], ["Si", 0.1219, 0.3327, 0.8992], ["Si", 0.3052, 0.143, 0.8296], ["O", 0.6696, 0.0016, 0.9158], ["O", 0.3846, 0.8891, 0.7313], ["O", 0.339, 0.0829, 0.8599], ["O", 0.5216, 0.3616, 0.9085], ["Si", 0.9879, 0.7429, 0.7171], ["Si", 0.3743, 0.9958, 0.9469], ["O", 0.6304, 0.6798, 0.6967], ["O", 0.9799, 0.4151, 0.7914], ["O", 0.1105, 0.6748, 0.8191], ["O", 0.009, 0.9855, 0.6436], ["O", 0.7363, 0.3539, 0.8833], ["Si", 0.6401, 0.4354, 0.8809], ["N", 0.9664, 0.4736, 0.9657], ["O", 0.7676, 0.1082, 0.7907], ["Si", 0.4293, 0.6034, 0.8161], ["O", 0.1659, 0.4494, 0.7427], ["Si", 0.5107, 0.8833, 0.9028], ["N", 0.9796, 0.3517, 0.9125], ["Si", 0.2786, 0.9632, 0.8867], ["O", 0.8956, 0.554, 0.9179], ["O", 0.6724, 0.8704, 0.9648], ["O", 0.8653, 0.1741, 0.6412], ["Si", 0.8882, 0.1861, 0.6761], ["O", 0.937, 0.8224, 0.6934], ["O", 0.4575, 0.6096, 0.8526], ["O", 0.1731, 0.8168, 0.6458], ["O", 0.0374, 0.225, 0.8104], ["O", 0.2349, 0.5058, 0.8122], ["O", 0.3778, 0.391, 0.7427], ["Si", 0.803, 0.4912, 0.6577], ["O", 0.4898, 0.107, 0.6932], ["Si", 0.4568, 0.3174, 0.7258], ["N", 0.2052, 0.3136, 0.6484], ["Si", 0.2144, 0.0409, 0.7243], ["Si", 0.2171, 0.772, 0.7357], ["O", 0.4725, 0.7245, 0.9164], ["Si", 0.514, 0.3566, 0.9446], ["O", 0.4543, 0.4773, 0.8025], ["Si", 0.6079, 0.1598, 0.6668], ["N", 0.2457, 0.6032, 0.6504], ["O", 0.2631, 0.266, 0.8381], ["O", 0.8, 0.5039, 0.6927], ["Si", 0.7443, 0.0609, 0.7539], ["N", 0.165, 0.0953, 0.6937], ["Si", 0.1636, 0.3359, 0.8319], ["N", 0.1136, 0.6885, 0.7026], ["N", 0.8294, 0.1712, 0.9636], ["O", 0.2232, 0.8771, 0.9632], ["Si", 0.9934, 0.9807, 0.679], ["O", 0.3178, 0.4883, 0.6949], ["O", 0.3318, 0.6428, 0.9635], ["Si", 0.0016, 0.8646, 0.8161], ["Si", 0.9727, 0.3288, 0.9505], ["Si", 0.5699, 0.7904, 0.8456], ["N", 0.3771, 0.1418, 0.7387], ["Si", 0.2879, 0.2317, 0.6687], ["O", 0.9065, 0.8848, 0.9015], ["Si", 0.846, 0.52, 0.9518], ["O", 0.5331, 0.0234, 0.644], ["O", 0.3855, 0.1748, 0.9584], ["N", 0.8932, 0.8088, 0.7892], ["O", 0.6761, 0.816, 0.6447], ["N", 0.0337, 0.341, 0.6899], ["Si", 0.9318, 0.2404, 0.7863], ["Si", 0.3883, 0.5772, 0.937], ["Si", 0.4842, 0.064, 0.7282], ["N", 0.6704, 0.3196, 0.6465], ["O", 0.7423, 0.1797, 0.6874], ["Si", 0.0409, 0.0112, 0.9215], ["O", 0.1621, 0.006, 0.8141], ["Si", 0.8299, 0.7762, 0.874], ["O", 0.0865, 0.1705, 0.9058], ["O", 0.1862, 0.6742, 0.7658], ["N", 0.7817, 0.6326, 0.6458], ["Si", 0.6138, 0.7435, 0.731], ["O", 0.2737, 0.4557, 0.9141], ["N", 0.1279, 0.8758, 0.7378], ["O", 0.3342, 0.1553, 0.6435], ["O", 0.2079, 0.8049, 0.8712], ["O", 0.6218, 0.3743, 0.7346], ["N", 0.5215, 0.779, 0.8093], ["O", 0.8573, 0.6661, 0.965], ["O", 0.4287, 0.3228, 0.6902], ["Si", 0.7913, 0.4652, 0.7273], ["N", 0.4703, 0.4859, 0.9575], ["Si", 0.007, 0.345, 0.7278], ["O", 0.8922, 0.0453, 0.6875], ["Si", 0.1966, 0.4418, 0.67], ["O", 0.1804, 0.9926, 0.9099], ["N", 0.4001, 0.9592, 0.9112], ["Si", 0.0663, 0.6954, 0.8529], ["O", 0.7039, 0.5018, 0.7939], ["O", 0.7274, 0.61, 0.8855], ["N", 0.6715, 0.3781, 0.9607], ["O", 0.1208, 0.3663, 0.8638], ["O", 0.8921, 0.3991, 0.7331], ["Si", 0.6809, 0.0178, 0.9512], ["Si", 0.7798, 0.6548, 0.7727], ["O", 0.9967, 0.5371, 0.8671], ["Si", 0.6484, 0.6664, 0.6615], ["N", 0.9629, 0.7788, 0.8497], ["Si", 0.5525, 0.407, 0.8121], ["N", 0.522, 0.0112, 0.9645], ["O", 0.6315, 0.1229, 0.7457], ["O", 0.4362, 0.6667, 0.7369], ["O", 0.1219, 0.3376, 0.9639], ["N", 0.973, 0.5284, 0.647], ["O", 0.5043, 0.5326, 0.6447], ["N", 0.0145, 0.0048, 0.9574], ["N", 0.7019, 0.9153, 0.7359], ["O", 0.7351, 0.829, 0.8552], ["Si", 0.1301, 0.6654, 0.6639], ["O", 0.5781, 0.4102, 0.8477], ["Si", 0.1257, 0.5702, 0.795], ["Si", 0.9035, 0.4407, 0.8949], ["O", 0.5237, 0.8831, 0.8674], ["O", 0.445, 0.2291, 0.8075], ["O", 0.6465, 0.6492, 0.7551], ["N", 0.8732, 0.6297, 0.7433]]}, "structure_after_r2scan": {"lattice_angstrom": [[9.228, 5.328, 0.0], [-9.228, 5.328, 0.0], [0.0, 0.0, 45.049]], "sites_fractional": [["Si", 0.9929, 0.5, 0.6088], ["Si", 0.1656, 0.828, 0.6089], ["Si", 0.9973, 0.9912, 0.6079], ["Si", 0.1709, 0.3225, 0.6098], ["Si", 0.3143, 0.6494, 0.6119], ["Si", 0.3314, 0.1602, 0.6074], ["Si", 0.4978, 0.502, 0.6083], ["Si", 0.6639, 0.8279, 0.6084], ["Si", 0.5034, 0.9979, 0.6083], ["Si", 0.6608, 0.3234, 0.6078], ["Si", 0.8214, 0.6595, 0.6081], ["Si", 0.8377, 0.1646, 0.6062], ["C", 0.1618, 0.6623, 0.5943], ["C", 0.3336, 0.9953, 0.595], ["C", 0.1636, 0.1577, 0.5941], ["C", 0.3282, 0.4942, 0.5953], ["C", 0.4915, 0.8235, 0.5974], ["C", 0.4966, 0.3312, 0.5951], ["C", 0.6621, 0.6645, 0.5928], ["C", 0.8315, 0.9943, 0.5942], ["C", 0.6679, 0.1623, 0.5933], ["C", 0.8253, 0.4936, 0.594], ["C", 0.9963, 0.8251, 0.5952], ["C", 0.0049, 0.3347, 0.5956], ["Si", 0.1661, 0.6659, 0.5527], ["Si", 0.3332, 0.9988, 0.5527], ["Si", 0.1661, 0.1657, 0.5524], ["Si", 0.3323, 0.4998, 0.553], ["Si", 0.4974, 0.8305, 0.5536], ["Si", 0.4998, 0.3338, 0.5528], ["Si", 0.666, 0.6664, 0.5519], ["Si", 0.8328, 0.9985, 0.5524], ["Si", 0.667, 0.1663, 0.552], ["Si", 0.832, 0.499, 0.5524], ["Si", 0.9993, 0.8315, 0.5528], ["Si", 0.0023, 0.335, 0.553], ["C", 0.1667, 0.5, 0.5386], ["C", 0.3333, 0.8333, 0.5386], ["C", 0.1667, 1.0, 0.5386], ["C", 0.3333, 0.3333, 0.5386], ["C", 0.5, 0.6667, 0.5386], ["C", 0.5, 0.1667, 0.5386], ["C", 0.6667, 0.5, 0.5386], ["C", 0.8333, 0.8333, 0.5386], ["C", 0.6667, 1.0, 0.5386], ["C", 0.8333, 0.3333, 0.5386], ["C", 0.0, 0.6667, 0.5386], ["C", 0.0, 0.1667, 0.5386], ["Si", 0.1667, 0.5, 0.4965], ["Si", 0.3333, 0.8333, 0.4965], ["Si", 0.1667, 1.0, 0.4965], ["Si", 0.3333, 0.3333, 0.4965], ["Si", 0.5, 0.6667, 0.4965], ["Si", 0.5, 0.1667, 0.4965], ["Si", 0.6667, 0.5, 0.4965], ["Si", 0.8333, 0.8333, 0.4965], ["Si", 0.6667, 1.0, 0.4965], ["Si", 0.8333, 0.3333, 0.4965], ["Si", 0.0, 0.6667, 0.4965], ["Si", 0.0, 0.1667, 0.4965], ["C", 0.1667, 0.6667, 0.4825], ["C", 0.3333, 0.0, 0.4825], ["C", 0.1667, 0.1667, 0.4825], ["C", 0.3333, 0.5, 0.4825], ["C", 0.5, 0.8333, 0.4825], ["C", 0.5, 0.3333, 0.4825], ["C", 0.6667, 0.6667, 0.4825], ["C", 0.8333, 0.0, 0.4825], ["C", 0.6667, 0.1667, 0.4825], ["C", 0.8333, 0.5, 0.4825], ["C", 0.0, 0.8333, 0.4825], ["C", 0.0, 0.3333, 0.4825], ["Si", 0.1667, 0.6667, 0.4406], ["Si", 0.3333, 0.0, 0.4406], ["Si", 0.1667, 0.1667, 0.4406], ["Si", 0.3333, 0.5, 0.4406], ["Si", 0.5, 0.8333, 0.4406], ["Si", 0.5, 0.3333, 0.4406], ["Si", 0.6667, 0.6667, 0.4406], ["Si", 0.8333, 0.0, 0.4406], ["Si", 0.6667, 0.1667, 0.4406], ["Si", 0.8333, 0.5, 0.4406], ["Si", 0.0, 0.8333, 0.4406], ["Si", 0.0, 0.3333, 0.4406], ["C", 1.0, 0.5, 0.4268], ["C", 0.1667, 0.8333, 0.4268], ["C", 0.0, 0.0, 0.4268], ["C", 0.1667, 0.3333, 0.4268], ["C", 0.3333, 0.6667, 0.4268], ["C", 0.3333, 0.1667, 0.4268], ["C", 0.5, 0.5, 0.4268], ["C", 0.6667, 0.8333, 0.4268], ["C", 0.5, 1.0, 0.4268], ["C", 0.6667, 0.3333, 0.4268], ["C", 0.8333, 0.6667, 0.4268], ["C", 0.8333, 0.1667, 0.4268], ["Si", 1.0, 0.5, 0.3848], ["Si", 0.1667, 0.8333, 0.3848], ["Si", 0.0, 0.0, 0.3848], ["Si", 0.1667, 0.3333, 0.3848], ["Si", 0.3333, 0.6667, 0.3848], ["Si", 0.3333, 0.1667, 0.3848], ["Si", 0.5, 0.5, 0.3848], ["Si", 0.6667, 0.8333, 0.3848], ["Si", 0.5, 1.0, 0.3848], ["Si", 0.6667, 0.3333, 0.3848], ["Si", 0.8333, 0.6667, 0.3848], ["Si", 0.8333, 0.1667, 0.3848], ["C", 0.1667, 0.6667, 0.3708], ["C", 0.3333, 0.0, 0.3708], ["C", 0.1667, 0.1667, 0.3708], ["C", 0.3333, 0.5, 0.3708], ["C", 0.5, 0.8333, 0.3708], ["C", 0.5, 0.3333, 0.3708], ["C", 0.6667, 0.6667, 0.3708], ["C", 0.8333, 0.0, 0.3708], ["C", 0.6667, 0.1667, 0.3708], ["C", 0.8333, 0.5, 0.3708], ["C", 0.0, 0.8333, 0.3708], ["C", 0.0, 0.3333, 0.3708], ["H", 0.1667, 0.6667, 0.347], ["H", 0.3333, 0.0, 0.347], ["H", 0.1667, 0.1667, 0.347], ["H", 0.3333, 0.5, 0.347], ["H", 0.5, 0.8333, 0.347], ["H", 0.5, 0.3333, 0.347], ["H", 0.6667, 0.6667, 0.347], ["H", 0.8333, 0.0, 0.347], ["H", 0.6667, 0.1667, 0.347], ["H", 0.8333, 0.5, 0.347], ["H", 0.0, 0.8333, 0.347], ["H", 0.0, 0.3333, 0.347], ["Si", 0.9976, 0.5006, 0.0027], ["Si", 0.1761, 0.8424, 0.9989], ["Si", 0.0053, 0.0033, 0.9939], ["Si", 0.1602, 0.3352, 0.9996], ["Si", 0.3335, 0.665, 0.9997], ["Si", 0.3392, 0.1711, 0.9992], ["Si", 0.4961, 0.5042, 0.9975], ["Si", 0.6711, 0.8426, 0.0005], ["Si", 0.5057, 0.004, 0.0022], ["Si", 0.6692, 0.3417, 0.9997], ["Si", 0.8405, 0.6743, 0.0008], ["Si", 0.8345, 0.1693, 0.0021], ["C", 0.1693, 0.671, 0.0127], ["C", 0.3386, 0.007, 0.0142], ["C", 0.1703, 0.1708, 0.0109], ["C", 0.3314, 0.4994, 0.0136], ["C", 0.4996, 0.8331, 0.0145], ["C", 0.5006, 0.3389, 0.0126], ["C", 0.6676, 0.6708, 0.0117], ["C", 0.8396, 0.0039, 0.0139], ["C", 0.6689, 0.1736, 0.0148], ["C", 0.8331, 0.5048, 0.0156], ["C", 0.0074, 0.8404, 0.0126], ["C", 0.9995, 0.3351, 0.016], ["Si", 0.1673, 0.668, 0.0554], ["Si", 0.3338, 0.0015, 0.0561], ["Si", 0.1672, 0.1669, 0.0545], ["Si", 0.3331, 0.4994, 0.0556], ["Si", 0.4997, 0.8327, 0.056], ["Si", 0.4996, 0.3343, 0.0554], ["Si", 0.6662, 0.667, 0.055], ["Si", 0.8354, 0.0004, 0.0554], ["Si", 0.6674, 0.1686, 0.0563], ["Si", 0.8329, 0.5003, 0.0566], ["Si", 0.0017, 0.8353, 0.0549], ["Si", 0.9999, 0.3331, 0.0568], ["C", 0.1667, 0.5, 0.0697], ["C", 0.3333, 0.8333, 0.0697], ["C", 0.1667, 1.0, 0.0697], ["C", 0.3333, 0.3333, 0.0697], ["C", 0.5, 0.6667, 0.0697], ["C", 0.5, 0.1667, 0.0697], ["C", 0.6667, 0.5, 0.0697], ["C", 0.8333, 0.8333, 0.0697], ["C", 0.6667, 1.0, 0.0697], ["C", 0.8333, 0.3333, 0.0697], ["C", 0.0, 0.6667, 0.0697], ["C", 0.0, 0.1667, 0.0697], ["Si", 0.1667, 0.5, 0.1118], ["Si", 0.3333, 0.8333, 0.1118], ["Si", 0.1667, 1.0, 0.1118], ["Si", 0.3333, 0.3333, 0.1118], ["Si", 0.5, 0.6667, 0.1118], ["Si", 0.5, 0.1667, 0.1118], ["Si", 0.6667, 0.5, 0.1118], ["Si", 0.8333, 0.8333, 0.1118], ["Si", 0.6667, 1.0, 0.1118], ["Si", 0.8333, 0.3333, 0.1118], ["Si", 0.0, 0.6667, 0.1118], ["Si", 0.0, 0.1667, 0.1118], ["C", 0.1667, 0.6667, 0.1258], ["C", 0.3333, 0.0, 0.1258], ["C", 0.1667, 0.1667, 0.1258], ["C", 0.3333, 0.5, 0.1258], ["C", 0.5, 0.8333, 0.1258], ["C", 0.5, 0.3333, 0.1258], ["C", 0.6667, 0.6667, 0.1258], ["C", 0.8333, 0.0, 0.1258], ["C", 0.6667, 0.1667, 0.1258], ["C", 0.8333, 0.5, 0.1258], ["C", 0.0, 0.8333, 0.1258], ["C", 0.0, 0.3333, 0.1258], ["Si", 0.1667, 0.6667, 0.1677], ["Si", 0.3333, 0.0, 0.1677], ["Si", 0.1667, 0.1667, 0.1677], ["Si", 0.3333, 0.5, 0.1677], ["Si", 0.5, 0.8333, 0.1677], ["Si", 0.5, 0.3333, 0.1677], ["Si", 0.6667, 0.6667, 0.1677], ["Si", 0.8333, 0.0, 0.1677], ["Si", 0.6667, 0.1667, 0.1677], ["Si", 0.8333, 0.5, 0.1677], ["Si", 0.0, 0.8333, 0.1677], ["Si", 0.0, 0.3333, 0.1677], ["C", 1.0, 0.5, 0.1815], ["C", 0.1667, 0.8333, 0.1815], ["C", 0.0, 0.0, 0.1815], ["C", 0.1667, 0.3333, 0.1815], ["C", 0.3333, 0.6667, 0.1815], ["C", 0.3333, 0.1667, 0.1815], ["C", 0.5, 0.5, 0.1815], ["C", 0.6667, 0.8333, 0.1815], ["C", 0.5, 1.0, 0.1815], ["C", 0.6667, 0.3333, 0.1815], ["C", 0.8333, 0.6667, 0.1815], ["C", 0.8333, 0.1667, 0.1815], ["Si", 1.0, 0.5, 0.2236], ["Si", 0.1667, 0.8333, 0.2236], ["Si", 0.0, 0.0, 0.2236], ["Si", 0.1667, 0.3333, 0.2236], ["Si", 0.3333, 0.6667, 0.2236], ["Si", 0.3333, 0.1667, 0.2236], ["Si", 0.5, 0.5, 0.2236], ["Si", 0.6667, 0.8333, 0.2236], ["Si", 0.5, 1.0, 0.2236], ["Si", 0.6667, 0.3333, 0.2236], ["Si", 0.8333, 0.6667, 0.2236], ["Si", 0.8333, 0.1667, 0.2236], ["C", 0.1667, 0.6667, 0.2376], ["C", 0.3333, 0.0, 0.2376], ["C", 0.1667, 0.1667, 0.2376], ["C", 0.3333, 0.5, 0.2376], ["C", 0.5, 0.8333, 0.2376], ["C", 0.5, 0.3333, 0.2376], ["C", 0.6667, 0.6667, 0.2376], ["C", 0.8333, 0.0, 0.2376], ["C", 0.6667, 0.1667, 0.2376], ["C", 0.8333, 0.5, 0.2376], ["C", 0.0, 0.8333, 0.2376], ["C", 0.0, 0.3333, 0.2376], ["H", 0.1667, 0.6667, 0.2613], ["H", 0.3333, 0.0, 0.2613], ["H", 0.1667, 0.1667, 0.2613], ["H", 0.3333, 0.5, 0.2613], ["H", 0.5, 0.8333, 0.2613], ["H", 0.5, 0.3333, 0.2613], ["H", 0.6667, 0.6667, 0.2613], ["H", 0.8333, 0.0, 0.2613], ["H", 0.6667, 0.1667, 0.2613], ["H", 0.8333, 0.5, 0.2613], ["H", 0.0, 0.8333, 0.2613], ["H", 0.0, 0.3333, 0.2613], ["N", 0.931, 0.1933, 0.7497], ["Si", 0.3251, 0.4988, 0.7303], ["Si", 0.1214, 0.3318, 0.899], ["Si", 0.3044, 0.1414, 0.8295], ["O", 0.6684, 0.0011, 0.9156], ["O", 0.3826, 0.8866, 0.7311], ["O", 0.3379, 0.0816, 0.8599], ["O", 0.5211, 0.3618, 0.9085], ["Si", 0.9861, 0.7406, 0.7173], ["Si", 0.3737, 0.9961, 0.9466], ["O", 0.6278, 0.6784, 0.6966], ["O", 0.9785, 0.4137, 0.7915], ["O", 0.1091, 0.6736, 0.819], ["O", 0.007, 0.9825, 0.6438], ["O", 0.7348, 0.3525, 0.8834], ["Si", 0.6393, 0.4349, 0.8809], ["N", 0.9648, 0.4724, 0.9656], ["O", 0.7653, 0.1071, 0.791], ["Si", 0.4295, 0.6026, 0.8163], ["O", 0.1642, 0.4467, 0.7426], ["Si", 0.5095, 0.8825, 0.9026], ["N", 0.9793, 0.3511, 0.9124], ["Si", 0.2769, 0.9618, 0.8866], ["O", 0.8943, 0.5526, 0.9177], ["O", 0.6712, 0.8711, 0.9648], ["O", 0.8638, 0.1713, 0.6413], ["Si", 0.8864, 0.1831, 0.6763], ["O", 0.9349, 0.8199, 0.6935], ["O", 0.457, 0.609, 0.8528], ["O", 0.1742, 0.8162, 0.6456], ["O", 0.0354, 0.2235, 0.8104], ["O", 0.2346, 0.5049, 0.8121], ["O", 0.3757, 0.3885, 0.7427], ["Si", 0.8017, 0.4899, 0.6577], ["O", 0.4883, 0.1043, 0.6931], ["Si", 0.4548, 0.3147, 0.7258], ["N", 0.2042, 0.3123, 0.6484], ["Si", 0.2121, 0.0383, 0.7244], ["Si", 0.2151, 0.7702, 0.7356], ["O", 0.4712, 0.7238, 0.9164], ["Si", 0.514, 0.3575, 0.9445], ["O", 0.4529, 0.4757, 0.8027], ["Si", 0.607, 0.1578, 0.6668], ["N", 0.2427, 0.5997, 0.65], ["O", 0.2616, 0.264, 0.838], ["O", 0.7984, 0.502, 0.6928], ["Si", 0.7412, 0.0585, 0.7543], ["N", 0.1629, 0.0927, 0.6937], ["Si", 0.1625, 0.3343, 0.8317], ["N", 0.1123, 0.6872, 0.7023], ["N", 0.8283, 0.1706, 0.9634], ["O", 0.2236, 0.8771, 0.9631], ["Si", 0.9914, 0.9781, 0.6792], ["O", 0.3159, 0.4864, 0.6949], ["O", 0.3309, 0.6417, 0.9636], ["Si", 0.0001, 0.8634, 0.8159], ["Si", 0.972, 0.3284, 0.9504], ["Si", 0.5698, 0.7896, 0.8456], ["N", 0.3751, 0.1389, 0.7386], ["Si", 0.2856, 0.2298, 0.6689], ["O", 0.9066, 0.8841, 0.9016], ["Si", 0.8452, 0.5192, 0.9516], ["O", 0.5325, 0.0219, 0.644], ["O", 0.3866, 0.1757, 0.9585], ["N", 0.8919, 0.8069, 0.7889], ["O", 0.6739, 0.8145, 0.6446], ["N", 0.0317, 0.3378, 0.6899], ["Si", 0.9294, 0.2388, 0.7864], ["Si", 0.3875, 0.5765, 0.937], ["Si", 0.4819, 0.0613, 0.7282], ["N", 0.6704, 0.3178, 0.6465], ["O", 0.7408, 0.177, 0.6875], ["Si", 0.0408, 0.0105, 0.9216], ["O", 0.1611, 0.0047, 0.814], ["Si", 0.8297, 0.7755, 0.8741], ["O", 0.0862, 0.1697, 0.9058], ["O", 0.1847, 0.6726, 0.7657], ["N", 0.7777, 0.6295, 0.6458], ["Si", 0.6121, 0.7418, 0.7311], ["O", 0.2729, 0.455, 0.9141], ["N", 0.126, 0.8736, 0.7379], ["O", 0.3327, 0.1539, 0.6437], ["O", 0.2059, 0.8033, 0.8712], ["O", 0.6198, 0.3717, 0.7346], ["N", 0.5225, 0.7773, 0.8095], ["O", 0.8574, 0.6655, 0.9648], ["O", 0.4264, 0.3207, 0.6903], ["Si", 0.7894, 0.4625, 0.7273], ["N", 0.4684, 0.4848, 0.9576], ["Si", 0.0048, 0.3421, 0.7279], ["O", 0.8899, 0.0422, 0.6877], ["Si", 0.1947, 0.4396, 0.67], ["O", 0.1798, 0.9918, 0.9099], ["N", 0.399, 0.9587, 0.911], ["Si", 0.0646, 0.6941, 0.8527], ["O", 0.7025, 0.5, 0.7938], ["O", 0.727, 0.6094, 0.8855], ["N", 0.6707, 0.3788, 0.9608], ["O", 0.1203, 0.3649, 0.8636], ["O", 0.8902, 0.3963, 0.7331], ["Si", 0.6795, 0.0177, 0.9509], ["Si", 0.7782, 0.6525, 0.7726], ["O", 0.9949, 0.5356, 0.8669], ["Si", 0.6454, 0.6649, 0.6614], ["N", 0.9611, 0.7773, 0.8496], ["Si", 0.5514, 0.4054, 0.8121], ["N", 0.5213, 0.0115, 0.9642], ["O", 0.629, 0.1206, 0.7457], ["O", 0.4342, 0.6645, 0.737], ["O", 0.1211, 0.3375, 0.964], ["N", 0.9719, 0.5297, 0.6466], ["O", 0.5014, 0.532, 0.6445], ["N", 0.0157, 0.0046, 0.9576], ["N", 0.6998, 0.9136, 0.7361], ["O", 0.7351, 0.8286, 0.8554], ["Si", 0.1296, 0.6645, 0.6637], ["O", 0.5772, 0.4092, 0.8478], ["Si", 0.1245, 0.569, 0.795], ["Si", 0.9021, 0.4393, 0.8947], ["O", 0.5232, 0.8824, 0.8673], ["O", 0.4442, 0.2275, 0.8075], ["O", 0.6448, 0.6469, 0.7549], ["N", 0.8713, 0.6266, 0.7433]]}, "definitions": "The barrier for holes is the channel's valence edge less the insulator's, and that for electrons is the insulator's conduction edge less the channel's. By our own rule, the glass's valence edge passes over one filled level for every 20 anions, which in oxides usually puts it 0.2 to 0.7 eV under the highest, and with nitrogen can put it further. Its conduction edge passes over up to as many empty levels that are spread over fewer than ten atoms.", "run_times": ["r²SCAN and HSE06 on the channel's crystal (8 atoms): 8 s on 16 vCPUs (Intel Xeon).", "melt, quench and vibrations of the glass with PET-MAD, 6 runs (118 atoms): 2,823 to 2,901 s each on 4 vCPUs (AMD EPYC).", "r²SCAN relaxation of the glass in the DFT code, 6 runs (118 atoms): 81 to 374 s each on 16 vCPUs (AMD EPYC, Intel Xeon).", "levels of the glass in the DFT code, once with HSE06 and twice with dielectric-dependent PBE0, 6 runs (118 atoms): 159 to 203 s each on 16 vCPUs (AMD EPYC).", "melt and quench of the insulator on the channel with PET-MAD, 10 runs (291 atoms): 828 to 2,012 s each on 16 vCPUs (AMD EPYC, Intel Xeon).", "r²SCAN relaxation of the stack in the DFT code, 10 runs (387 atoms): 128 to 334 s each on 16 vCPUs (AMD EPYC, Intel Xeon)."]}